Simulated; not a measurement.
{"material": "amorphous SiO₂/largely crystalline HfO₂ with an oxide layer of 75% Mg and 25% Ge", "family": "dipole layers between amorphous silica and largely crystalline hafnia", "design": {"dopant": "Ge", "codopant": "Mg", "share": 75}, "added_cations_1e14_per_cm2": {"Ge": 1.81, "Mg": 5.44}, "method": "Learned potentials made this structure. NEP89 quenched the two films, and PET-MAD relaxed them, and then, with every mass set to 25 u, melted the middle of the stack at 5000 K, held it at 3200 K for 4.5 ps, cooled it to 1400 K in 9 ps and then to 100 K, and relaxed it. r²SCAN at 500 eV (PAW, Γ point, dipole correction) then relaxed it for up to 12 steps, towards 0.12 eV/Å. Atoms tagged 0 stayed where the potentials put them, and those tagged 2 moved as one body. The undoped stacks' and crystalline oxides' values were calculated beforehand in the DFT code, with the same PAW files. A threshold shift is the vacuum step of a blank, which is the same stack with a layer of HfO₂, less this stack's.", "check_against_measurements": "This method missed its check: for six elements, differences between mean shifts were 0.32 V off, where 0.25 was allowed and predicting no change gives 0.44. That supports a large change's direction, and not its size. The other quantities are unchecked. No measured shift was compared for Ge.", "limits": "There is no silicon channel, gate metal or fixed charge, and the layer was put at the interface by hand. The potentials have no explicit long-range electrostatics. PET-MAD's energies favour large dipoles more than r²SCAN's do, so it probably exaggerates differences between layers. The slab's free faces can set its gap. The melt's height is fixed by an assumed volume for each oxide, which the added thickness mostly repeats.", "note": "This is one small glass. Its step scatters from glass to glass by 0.6 to 1.2 V, depending on the layer, so only the mean of many is a prediction. A state's shares are as the DFT code divides it among the atoms, and another division would give other shares.", "zero_of_the_shifts": "The blank only adds HfO₂ to HfO₂, which should shift nothing, yet its vacuum step lies 0.26 ± 0.05 V from that of the stack with no layer, for an unknown cause. So the zero of these shifts is unsure by about that much, and those from the blank were mostly more negative than the measured ones.", "threshold_shift_of_all_cells_V": {"mean": -0.305, "standard_error": 0.086, "cells": 127, "mean_from_the_stack_with_no_layer": -0.042}, "r2SCAN": {"vacuum_step_hafnia_less_silica_eV": -1.023, "slab_gap_eV": 4.163, "highest_filled_state_shares": {"O": 0.94, "Si": 0.0, "Hf": 0.06, "Mg": 0.0, "Ge": 0.0}, "lowest_empty_state_shares": {"O": 0.54, "Si": 0.03, "Hf": 0.26, "Mg": 0.08, "Ge": 0.09}, "threshold_shift_V": -0.873, "largest_force_left_eV_per_angstrom": 0.05, "dopants": {"Ge": {"effective_coordination_number": 3.98, "oxygen_bond_angstrom": 1.745, "share_of_its_oxygens_on_Si": 0.12, "share_of_its_oxygens_on_Hf": 0.75}, "Mg": {"effective_coordination_number": 3.8, "oxygen_bond_angstrom": 1.987, "share_of_its_oxygens_on_Si": 0.56, "share_of_its_oxygens_on_Hf": 0.5}}, "Si_O_Si_bridges": 42, "oxygens_on_one_Si": 12, "O_O_bonds": 0}, "structure_from_the_learned_potentials": {"cell_angstrom": [10.5, 10.5, 28.0], "elements": "O O O O Si Si O Si Si Si Si O O Si O O O O Si O O O Si O O O Si Si O Si Si Si Si O O O O Si O O O Si O Si O O O O Si O O O O O O Si Si O Si O O O O O Si O O O O Si O O Hf O O O O O O O O O O O O O O Hf O Hf O Hf O O Hf O O O O O Hf Hf O Hf O O O O O Hf O Hf Hf Hf O Hf O Hf O Hf O O O O O O Hf Hf Hf O Hf O O O Hf Hf Hf O O O O Hf Hf O Mg O O O O Ge Mg O O Mg Mg O O O Ge Mg O Mg", "tags": "111001101011111101001001001001000101011101111011100000110100111010100101112111121122211222112212121121212222222112221212121211122212112121121112111111111111111111", "positions_angstrom": [[1.587, 2.99, 10.052], [1.873, 8.029, 14.398], [10.146, 6.277, 15.011], [1.158, 9.436, 7.102], [10.282, 9.322, 7.909], [4.87, 5.346, 10.704], [2.074, 2.201, 12.52], [3.871, 9.848, 6.417], [8.577, 2.558, 14.032], [7.702, 5.45, 6.368], [3.903, 0.175, 9.31], [4.879, 9.595, 10.084], [1.196, 5.633, 10.788], [8.918, 7.331, 15.483], [3.703, 1.114, 17.178], [7.739, 3.148, 12.766], [6.388, 6.367, 6.169], [8.322, 0.31, 10.34], [8.786, 3.986, 8.761], [4.925, 8.612, 6.247], [10.236, 4.554, 9.033], [4.45, 1.598, 8.738], [5.206, 7.167, 6.93], [6.819, 9.995, 12.602], [5.641, 7.363, 8.495], [8.546, 9.056, 5.329], [2.268, 6.036, 11.909], [4.771, 2.083, 7.225], [7.656, 3.997, 5.634], [1.208, 4.508, 9.625], [1.164, 9.407, 5.491], [3.706, 4.853, 7.825], [9.131, 0.048, 5.732], [4.69, 4.853, 9.152], [3.899, 6.18, 6.889], [8.04, 3.447, 10.101], [9.299, 10.493, 7.361], [6.944, 3.206, 11.322], [9.97, 3.366, 14.256], [3.547, 5.038, 11.647], [9.624, 7.906, 7.448], [9.849, 10.294, 10.691], [1.602, 5.631, 13.335], [7.714, 9.616, 11.331], [7.12, 8.422, 10.424], [0.422, 7.996, 5.083], [2.798, 0.621, 10.412], [4.982, 6.963, 10.838], [5.622, 8.116, 9.921], [3.931, 3.467, 6.993], [6.352, 2.299, 7.093], [4.395, 0.877, 6.182], [0.125, 0.099, 5.025], [2.744, 9.601, 5.232], [7.455, 6.543, 15.426], [1.754, 1.715, 11.027], [9.46, 7.758, 5.812], [9.272, 9.24, 11.829], [7.792, 2.586, 6.439], [8.871, 6.288, 5.592], [6.135, 4.642, 11.371], [5.898, 2.013, 11.279], [4.421, 6.576, 16.764], [8.246, 1.367, 5.45], [3.168, 8.331, 13.379], [8.867, 2.793, 7.65], [0.331, 0.94, 11.234], [2.251, 5.004, 8.524], [7.91, 5.144, 7.974], [1.233, 6.565, 14.629], [3.472, 9.816, 8.005], [0.06, 9.499, 9.477], [2.045, 2.32, 17.625], [8.74, 0.759, 17.319], [1.585, 9.43, 22.972], [6.388, 7.752, 17.528], [3.495, 9.937, 13.364], [0.699, 3.663, 17.137], [5.752, 9.544, 19.031], [6.827, 5.931, 22.975], [3.28, 9.343, 19.095], [4.165, 9.233, 16.05], [1.899, 7.679, 21.155], [9.642, 9.434, 22.922], [9.639, 5.938, 22.93], [4.492, 7.533, 13.86], [0.613, 5.802, 19.059], [5.68, 0.682, 22.544], [4.43, 4.189, 20.962], [8.272, 5.935, 21.453], [5.92, 2.568, 19.081], [7.368, 5.879, 17.625], [4.429, 0.682, 20.957], [7.155, 4.184, 21.159], [5.549, 7.924, 15.51], [7.154, 0.683, 21.159], [3.47, 5.986, 19.325], [4.385, 5.942, 22.92], [8.989, 7.408, 17.15], [8.746, 4.309, 17.279], [5.683, 4.183, 22.547], [4.815, 0.851, 18.845], [7.153, 7.683, 21.162], [4.702, 4.238, 18.893], [1.902, 0.682, 21.155], [9.682, 0.683, 20.969], [9.641, 2.433, 22.924], [6.828, 9.433, 22.975], [1.9, 4.185, 21.15], [3.017, 9.431, 21.439], [4.386, 9.434, 22.912], [9.963, 0.645, 18.914], [3.661, 0.5, 15.25], [0.437, 0.681, 22.55], [9.681, 4.185, 20.97], [5.679, 7.682, 22.548], [4.213, 4.475, 14.736], [0.438, 4.182, 22.551], [8.563, 5.971, 19.287], [0.435, 7.68, 22.553], [0.656, 2.32, 19.191], [1.584, 5.928, 22.973], [8.537, 9.445, 19.238], [1.584, 2.435, 22.966], [3.415, 3.966, 17.311], [3.322, 2.439, 19.318], [7.464, 2.495, 17.557], [3.02, 5.933, 21.442], [8.27, 9.433, 21.451], [4.387, 2.434, 22.911], [10.123, 4.125, 18.875], [6.828, 2.433, 22.971], [2.121, 1.833, 15.195], [1.201, 7.93, 17.459], [8.272, 2.433, 21.45], [10.162, 7.484, 18.887], [3.019, 2.434, 21.437], [8.598, 2.46, 19.27], [1.17, 0.398, 17.526], [9.682, 7.68, 20.969], [6.896, 9.398, 15.569], [4.74, 7.537, 18.858], [7.272, 9.68, 17.621], [4.429, 7.681, 20.959], [5.789, 3.377, 15.134], [7.575, 2.654, 15.334], [1.859, 5.714, 15.847], [4.796, 1.783, 14.203], [6.232, 0.884, 17.315], [3.498, 5.247, 16.125], [0.598, 1.749, 13.885], [6.153, 4.177, 17.096], [0.531, 9.388, 19.456], [10.135, 4.435, 15.798], [3.229, 3.113, 13.747], [9.297, 8.609, 14.694], [9.187, 1.069, 13.823], [5.954, 5.863, 19.107], [1.776, 9.361, 18.181], [5.249, 0.684, 12.497], [2.625, 7.623, 11.986], [8.159, 9.974, 14.135]]}, "structure_after_r2SCAN": {"cell_angstrom": [10.5, 10.5, 28.0], "elements": "O O O O Si Si O Si Si Si Si O O Si O O O O Si O O O Si O O O Si Si O Si Si Si Si O O O O Si O O O Si O Si O O O O Si O O O O O O Si Si O Si O O O O O Si O O O O Si O O Hf O O O O O O O O O O O O O O Hf O Hf O Hf O O Hf O O O O O Hf Hf O Hf O O O O O Hf O Hf Hf Hf O Hf O Hf O Hf O O O O O O Hf Hf Hf O Hf O O O Hf Hf Hf O O O O Hf Hf O Mg O O O O Ge Mg O O Mg Mg O O O Ge Mg O Mg", "tags": "111001101011111101001001001001000101011101111011100000110100111010100101112111121122211222112212121121212222222112221212121211122212112121121112111111111111111111", "positions_angstrom": [[1.628, 3.016, 10.099], [2.146, 7.994, 14.419], [10.418, 6.249, 15.081], [1.158, 9.436, 7.102], [10.282, 9.322, 7.909], [4.953, 5.324, 10.678], [2.224, 2.157, 12.53], [3.871, 9.848, 6.417], [8.76, 2.515, 13.985], [7.702, 5.45, 6.368], [3.936, 0.159, 9.307], [4.922, 9.576, 10.07], [1.237, 5.665, 10.796], [9.187, 7.316, 15.475], [4.039, 1.074, 17.137], [7.863, 3.116, 12.76], [6.388, 6.367, 6.169], [8.406, 0.322, 10.369], [8.786, 3.986, 8.761], [4.925, 8.612, 6.247], [10.243, 4.54, 9.057], [4.45, 1.598, 8.738], [5.206, 7.167, 6.93], [6.944, 9.908, 12.611], [5.641, 7.363, 8.495], [8.546, 9.056, 5.329], [2.36, 6.036, 11.885], [4.771, 2.083, 7.225], [7.656, 3.997, 5.634], [1.221, 4.523, 9.646], [1.164, 9.407, 5.491], [3.706, 4.853, 7.825], [9.131, 0.048, 5.732], [4.731, 4.86, 9.121], [3.899, 6.18, 6.889], [8.072, 3.42, 10.096], [9.299, 10.493, 7.361], [7.018, 3.155, 11.337], [10.153, 3.324, 14.21], [3.608, 5.029, 11.573], [9.624, 7.906, 7.448], [9.932, 10.301, 10.701], [1.752, 5.633, 13.328], [7.813, 9.587, 11.309], [7.205, 8.445, 10.35], [0.422, 7.996, 5.083], [2.838, 0.608, 10.405], [5.14, 6.932, 10.854], [5.691, 8.111, 9.913], [3.931, 3.467, 6.993], [6.352, 2.299, 7.093], [4.395, 0.877, 6.182], [0.125, 0.099, 5.025], [2.744, 9.601, 5.232], [7.749, 6.49, 15.411], [1.835, 1.722, 11.039], [9.46, 7.758, 5.812], [9.368, 9.209, 11.807], [7.792, 2.586, 6.439], [8.871, 6.288, 5.592], [6.175, 4.567, 11.368], [6.0, 1.938, 11.313], [4.734, 6.484, 16.716], [8.246, 1.367, 5.45], [3.408, 8.267, 13.357], [8.867, 2.793, 7.65], [0.413, 0.944, 11.238], [2.251, 5.004, 8.524], [7.91, 5.144, 7.974], [1.485, 6.542, 14.657], [3.472, 9.816, 8.005], [0.102, 9.51, 9.465], [2.366, 2.263, 17.613], [9.078, 0.686, 17.297], [1.958, 9.354, 22.943], [6.665, 7.685, 17.49], [3.736, 9.871, 13.336], [0.991, 3.565, 17.083], [6.11, 9.475, 19.019], [7.201, 5.855, 22.946], [3.624, 9.263, 19.05], [4.439, 9.151, 16.041], [2.273, 7.603, 21.126], [10.016, 9.358, 22.893], [10.012, 5.862, 22.901], [4.733, 7.468, 13.827], [0.94, 5.741, 19.01], [6.053, 0.606, 22.514], [4.803, 4.113, 20.933], [8.645, 5.859, 21.424], [6.276, 2.494, 19.052], [7.676, 5.818, 17.591], [4.803, 0.606, 20.928], [7.529, 4.108, 21.13], [5.818, 7.857, 15.478], [7.528, 0.607, 21.13], [3.814, 5.907, 19.294], [4.759, 5.866, 22.891], [9.24, 7.438, 17.14], [9.049, 4.25, 17.247], [6.057, 4.107, 22.518], [5.166, 0.778, 18.809], [7.527, 7.607, 21.132], [5.04, 4.163, 18.854], [2.276, 0.606, 21.126], [10.055, 0.607, 20.94], [10.015, 2.357, 22.895], [7.202, 9.357, 22.946], [2.274, 4.109, 21.12], [3.391, 9.355, 21.41], [4.76, 9.358, 22.883], [10.317, 0.576, 18.885], [3.871, 0.407, 15.258], [0.81, 0.605, 22.521], [10.054, 4.109, 20.941], [6.053, 7.606, 22.518], [4.455, 4.371, 14.697], [0.811, 4.106, 22.522], [8.902, 5.913, 19.243], [0.808, 7.604, 22.524], [1.011, 2.26, 19.177], [1.957, 5.852, 22.944], [8.903, 9.366, 19.206], [1.958, 2.359, 22.937], [3.717, 3.904, 17.285], [3.683, 2.365, 19.288], [7.789, 2.41, 17.541], [3.394, 5.857, 21.413], [8.643, 9.357, 21.422], [4.76, 2.358, 22.882], [10.45, 4.064, 18.837], [7.202, 2.357, 22.942], [2.34, 1.749, 15.188], [1.478, 7.881, 17.399], [8.645, 2.357, 21.42], [10.483, 7.428, 18.856], [3.392, 2.358, 21.408], [8.956, 2.39, 19.237], [1.513, 0.323, 17.504], [10.056, 7.604, 20.94], [7.184, 9.309, 15.544], [5.067, 7.461, 18.837], [7.613, 9.582, 17.601], [4.802, 7.605, 20.93], [6.018, 3.273, 15.148], [7.813, 2.574, 15.322], [2.148, 5.646, 15.819], [5.012, 1.682, 14.233], [6.574, 0.794, 17.293], [3.781, 5.176, 16.088], [0.779, 1.695, 13.913], [6.446, 4.107, 17.074], [0.897, 9.316, 19.449], [10.412, 4.368, 15.763], [3.432, 2.987, 13.775], [9.586, 8.572, 14.651], [9.364, 1.028, 13.753], [6.29, 5.792, 19.074], [2.111, 9.277, 18.149], [5.382, 0.592, 12.521], [2.79, 7.607, 11.971], [8.391, 9.895, 14.073]]}, "run_times": ["melt and quench of 2 cells with the learned potential PET-MAD, 64 runs (162 atoms): 1,965 to 5,062 s each on 4 vCPUs (AMD EPYC, Intel Xeon).", "r²SCAN relaxation, 128 runs (162 atoms): 95 to 1,274 s each on 16 vCPUs (AMD EPYC, Intel Xeon).", "HSE06 single point, 3 runs (162 atoms): 422 to 584 s each on 16 vCPUs (AMD EPYC)."]}